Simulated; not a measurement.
{"formula": "Hg2SnSe4", "space_group": "I-4", "property": "Seebeck coefficient against doping and temperature", "of": {"carriers": "holes"}, "method": {"name": "Boltzmann equation at a constant relaxation time, on r²SCAN's bands with spin–orbit coupling and without rVV10", "program": "The DFT code and BoltzTraP2 26.3.1", "known_error": "In our tests on 18 doped crystals with gaps under 1 eV in r²SCAN, it missed 76 measured coefficients by 24 μV/K in the median, and nine in ten by under 100."}, "notes": ["BoltzTraP2 interpolated the bands from 138 k-points that symmetry leaves distinct, and misses further points near the edges by about 2 meV.", "The undoped values hang on the gap, and the coefficient above all on the assumption that electrons and holes have the same relaxation time. At 300 and 600 K they hold only for a perfect crystal, since a real one's defects can outnumber so few carriers. At 300 K the coefficient can be tens of μV/K off, since the sums count no state over 18 kT from the Fermi level.", "Each mass is that of one parabolic band with as many holes and the same conductivity or Seebeck coefficient. Those are of the holes alone, and count the undoped crystal's own among them.", "The values without an axis are for grains of all orientations side by side.", "While one sign of carrier conducts, the coefficient depends on how the relaxation time changes with energy, and not on its length. The second set of values has scattering in proportion to the density of states, which in doped crystals missed measurements by more, nearly always falling short, and sometimes had the wrong sign.", "Doping only moves the Fermi level in the static crystal's bands, which is crude at 10²¹ per cm³. Phonon drag and polarons are left out, and whether the crystal can be so doped or so heated isn't calculated.", "The remaining notes are on the crystal's structure and ground state.", "Without spin–orbit coupling, a narrow gap in r²SCAN+rVV10 of a compound of Sb, Te, Hg or Tl can be too wide as well as too narrow.", "With spin–orbit coupling a gap in r²SCAN+rVV10 is usually too narrow, so it needn't be nearer the real one than the gap without."], "caution": "Some of these results are doubtful; see the notes after them.", "values": {"net_doping_per_cm3": [1e+18, 1e+19, 1e+20, 1e+21], "seebeck_coefficient_microvolt_per_K": {"300 K": [435, 260, 135, 55], "600 K": [532, 405, 230, 105], "900 K": [-109, 420, 300, 146]}, "seebeck_coefficient_with_scattering_by_density_of_states_microvolt_per_K": {"300 K": [284, 112, 53, 14], "600 K": [-163, 239, 110, 30], "900 K": [-295, -231, 145, 53]}, "seebeck_coefficient_by_axis_microvolt_per_K": {"a": {"300 K": [422, 250, 134, 55], "600 K": [527, 401, 229, 105], "900 K": [-113, 416, 298, 145]}, "c": {"300 K": [472, 287, 139, 55], "600 K": [544, 415, 233, 105], "900 K": [-99, 426, 302, 147]}}, "conductivity_over_relaxation_time_1e18_per_ohm_m_s": {"300 K": [0.047, 0.42, 3.5, 28], "600 K": [0.037, 0.34, 3.2, 27], "900 K": [0.18, 0.32, 2.9, 25]}, "conductivity_over_relaxation_time_by_axis_1e18_per_ohm_m_s": {"a": {"300 K": [0.052, 0.46, 3.6, 29], "600 K": [0.039, 0.36, 3.3, 28], "900 K": [0.19, 0.33, 3.0, 26]}, "c": {"300 K": [0.035, 0.35, 3.3, 27], "600 K": [0.033, 0.31, 3.0, 26], "900 K": [0.16, 0.3, 2.7, 24]}}, "undoped_seebeck_coefficient_microvolt_per_K": {"300 K": -628, "600 K": -329, "900 K": -218}, "undoped_seebeck_coefficient_with_scattering_by_density_of_states_microvolt_per_K": {"300 K": -818, "600 K": -405, "900 K": -260}, "undoped_seebeck_coefficient_by_axis_microvolt_per_K": {"a": {"300 K": -615, "600 K": -330, "900 K": -219}, "c": {"300 K": -660, "600 K": -326, "900 K": -214}}, "undoped_conductivity_over_relaxation_time_1e18_per_ohm_m_s": {"300 K": 6.6e-05, "600 K": 0.025, "900 K": 0.24}, "undoped_conductivity_over_relaxation_time_by_axis_1e18_per_ohm_m_s": {"a": {"300 K": 7.1e-05, "600 K": 0.027, "900 K": 0.25}, "c": {"300 K": 5.6e-05, "600 K": 0.022, "900 K": 0.22}}, "undoped_carriers_of_each_sign_per_cm3": {"300 K": 180000000000000.0, "600 K": 8.5e+16, "900 K": 9.7e+17}, "fermi_level_below_the_valence_band_top_eV": {"300 K": [-0.05, 0.01, 0.1, 0.29], "600 K": [-0.2, -0.08, 0.06, 0.27], "900 K": [-0.34, -0.2, -0.01, 0.23]}, "conductivity_mass_in_electron_masses": {"300 K": [0.6, 0.66, 0.81, 1.0], "600 K": [0.81, 0.82, 0.87, 1.0], "900 K": [0.94, 0.94, 0.97, 1.1]}, "seebeck_mass_in_electron_masses": {"300 K": [0.63, 0.74, 1.1, 1.8], "600 K": [1.1, 1.2, 1.3, 1.9], "900 K": [1.5, 1.5, 1.6, 2.0]}, "highest_power_factor_over_relaxation_time_1e10_W_per_m_K2_s": {"300 K": 8.4, "600 K": 30, "900 K": 53}, "doping_at_that_power_factor_per_cm3": {"300 K": 1e+21, "600 K": 1e+21, "900 K": 1e+21}, "seebeck_coefficient_at_that_power_factor_microvolt_per_K": {"300 K": 55, "600 K": 105, "900 K": 146}, "with_a_coefficient_of_at_least_100_microvolt_per_K": {"highest_power_factor_over_relaxation_time_1e10_W_per_m_K2_s": {"300 K": 7.1}, "doping_at_that_power_factor_per_cm3": {"300 K": 2e+20}, "seebeck_coefficient_at_that_power_factor_microvolt_per_K": {"300 K": 101}}, "gap_of_these_bands_eV": 0.48}, "structure": {"cell": {"a": 5.821, "c": 11.62}, "sites": [["Hg", "2a", 0, 0, 0], ["Hg", "2c", 0, 0.5, 0.25], ["Sn", "2b", 0, 0, 0.5], ["Se", "8g", 0.2069, 0.2734, 0.637]], "relaxed_in": "r²SCAN+rVV10", "starting_structure": "a measured one from the Crystallography Open Database"}, "ground_state": {"method": "r²SCAN+rVV10", "program": "dft", "energy_above_hull_meV_per_atom": 12, "magnetic_order": "none"}, "notes_on_the_results": {"notes": ["The undoped crystal's own electrons and holes change the coefficient by 10 μV/K or more up to 10¹⁸ per cm³ at 600 K and up to 10¹⁹ at 900 K, and the second set's often at heavier doping and lower temperature too. Those values, of which some even have their sign reversed, hang on the gap, and on giving electrons and holes the same relaxation time. r²SCAN usually makes a gap too narrow. HSE06 gives these bands a gap of 0.91 eV.", "The bands have a gap of 0.48 eV, against a gap of 0.59 eV without spin–orbit coupling.", "Within 0.3 eV of their top, the valence bands have maxima at Γ (one valley) and at Γ (one valley, 0.10 eV lower).", "The highest power factor is sought among the dopings of 10¹⁷ to 10²¹ per cm³ that give the coefficient the carriers' own sign, and leave the Fermi level within 0.5 eV of the gap. At 300, 600 and 900 K it is still rising at one of those limits. At 300 K its coefficient is under 100 μV/K in size, so the carriers' own conduction of heat would leave a poor thermoelectric."]}, "run_times": {"this_property": ["r²SCAN single point, 2 runs (7 atoms): 8 s (4×4×4 k-mesh) and 12 s (200 k-points) on 4 vCPUs (AMD EPYC).", "r²SCAN single point with band energies, 2 runs (7 atoms, 128 k-points): 11 s (bands at 3 k-points) and 41 s (bands at 97 k-points) on 4 vCPUs (AMD EPYC).", "r²SCAN+SOC single point with band energies, 4 runs (7 atoms, 5×5×5 k-mesh): from 20 s (bands at 21 k-points) to 37 s (bands at 76 k-points) on 16 vCPUs (Intel Xeon), summing to 1.8 min.", "BoltzTraP2, band interpolation and Boltzmann transport (7 atoms, 10 bands, 138 irreducible k-points): 8 s on 4 vCPUs (AMD EPYC).", "BoltzTraP2, band interpolation and search for valleys (7 atoms, 10 bands, 138 irreducible k-points): 8 s on 4 vCPUs (AMD EPYC).", "Together these used 34 vCPU-minutes."]}}